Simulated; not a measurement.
{"formula": "NbO(PO4)", "space_group": "Pna2_1", "property": "refractive index and optical absorption", "method": {"name": "r²SCAN by independent particles, moved to HSE06's gap, without excitons, local fields, phonons or spin–orbit coupling", "program": "dft", "known_error": "In our tests on 54 crystals with direct gaps over 1.2 eV, it missed the refractive index measured below the gap by 3% on average, while Abbe numbers were about a quarter too high, and absorption near the edge was often only half the measured."}, "notes": ["The onsets share the error of HSE06's gap. In our tests on 25 oxides of early transition metals to which it gave 2 to 4 eV, HSE06 missed the measured gap, mostly an edge of absorption, by 0.4 eV on average, and was usually too wide.", "The remaining notes are on the crystal's structure and ground state.", "The gap in r²SCAN is typically 20 to 30% too narrow, by our tests."], "structure": {"cell": {"a": 11.329, "b": 6.703, "c": 5.35}, "sites": [["Nb", "4a", 0.0624, 0.1676, 0], ["P", "4a", 0.154, 0.4716, 0.4895], ["O", "4a", 0.005, 0.017, 0.2723], ["O", "4a", 0.082, 0.6652, 0.5008], ["O", "4a", 0.1221, 0.3363, 0.7078], ["O", "4a", 0.1329, 0.3696, 0.2394], ["O", "4a", 0.2147, 0.0272, 0.0063]], "relaxed_in": "r²SCAN", "starting_structure": "a calculated one from the Materials Project"}, "values": {"refractive_index_at_long_wavelengths": 1.89, "electronic_permittivity": 3.58, "refractive_index_at_589_nm": 1.95, "refractive_index_at_589_nm_by_polarisation": {"along a": 1.92, "along b": 1.94, "along c": 2.0}, "birefringence_at_long_wavelengths": 0.063, "birefringence_at_589_nm": 0.076, "abbe_number": 19, "onset_of_direct_absorption_at_1_per_μm_eV": 3.94, "onset_above_band_gap_eV": 0.05, "onset_of_direct_absorption_at_10_per_μm_eV": 4.62, "direct_absorption_at_589_nm_per_μm": 0, "efficiency_of_an_ideal_solar_cell_0.5_μm_thick_by_direct_absorption_percent": 0.1}, "ground_state": {"method": "r²SCAN", "program": "dft", "energy_above_hull_meV_per_atom": 0, "magnetic_order": "none"}, "notes_on_the_results": {"notes": ["Every transition is moved up by 0.99 eV, which makes the least direct gap 3.91 eV, as in HSE06. That is also its band gap, to within 0.02 eV.", "The transition across r²SCAN's least direct gap, at Γ, is forbidden or nearly so: its Kane energy 2|p|²/m is under 0.01 eV. The first transition at that point whose mean Kane energy is 1 eV or more lies 0.64 eV higher.", "Some polarisation reaches 1 per μm at 3.92 eV, and at 4.43 eV all of them do, a spread of 0.51 eV. By axis, it is first reached at 4.43 eV along a, 4.39 eV along b and 3.92 eV along c.", "Up to 11 eV, the mean ε₂, smoothed, has peaks of 6.0 at 5.3 eV, 4.7 at 6.4 eV, 1.1 at 8.0 eV and 2.5 at 10.3 eV."]}, "run_times": {"this_property": ["HSE06 single point with band energies (28 atoms, 30 k-points, bands at 6 k-points): 63 s on 16 vCPUs (AMD EPYC).", "r²SCAN single point with independent-particle optics, 2 runs (28 atoms, 48 k-points): 46 s (1 k-point for the optics, 65 empty bands) and 13 min (106 empty bands) on 4 vCPUs (AMD EPYC).", "Together these used 71 vCPU-minutes."]}}